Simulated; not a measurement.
{"step": "Cu(iPr-amd)* → Cu(CH3CH(CH2)NC(CH3)NCH(CH3)CH3)* + H*", "covered_by": "iPr-amd*, 2 in the cell, or 1.1 a nm²", "abbreviations": {"iPr-amd": "N,N'-diisopropylacetamidinate, C8H17N2"}, "face": "θ-CuAl₂(001)", "about": "Part of a network of reactions for the thermal atomic layer deposition of CuAl2 on itself. The slab was cut from the crystal at rev-vdW-DF2's lattice (a = 6.044, c = 4.870 Å), and is 7.1 Å thick, with its lowest 55% of atoms held and Al outermost. In rev-vdW-DF2 it had the lowest surface energy of 29 endings of 9 low-index faces that aren't polar, each in its smallest cell, at chemical potentials midway between those of the film's equilibria with its two neighbouring solids. In rev-vdW-DF2's tests of this slab with Cl, CO and an adatom, a finer k-mesh than the energies' moved an energy of adsorption by up to 0.07 eV (5.8%), a wider cell (where the site was the same) by 0.02 eV (1.8%), and more held layers by 0.10 eV (8.0%), where the percentages are of those energies' mean size. The film is taken to be this form of the crystal, though it may grow in another, or be amorphous.", "method": "Plane-wave PAW DFT in our DFT code. rev-vdW-DF2 made the structures and vibrations, from starts that learned potentials proposed, and r²SCAN+rVV10, optB88-vdW and RPBE are single points on those structures. optB88-vdW is close kin to rev-vdW-DF2, so their agreement shows little. RPBE has no dispersion, so it binds large fragments too weakly, to the slab and to each other. A star marks what is adsorbed. Energies are electronic, with no zero-point energy unless they say so. PET-MAD ran with D3 dispersion. The slab is Al80Cu30, with its lowest 60 atoms held, in a cell of 1.83 nm² by 25 Å, with a dipole correction. Its k-mesh is 2×2 shifted for structures and 3×3 for energies, which are extrapolated from a Gaussian smearing of 0.2 eV. Each energy had a search for lower electronic states. rev-vdW-DF2's also tested for a magnet, and the other methods have spin only where it found one. In a bond or a structure the slab's atoms are marked (s) and the layer's (l), and z is from the slab's highest atom under the layer alone. Atoms count as bonded within 1.22 times the sum of their covalent radii plus 0.1 Å, and hollows of different stacking aren't told apart. Wavenumbers are with the slab held still, so by the reduced mass the stretch of a bond to one of its atoms is too low, by up to about half where that atom is much the lighter. The layer is held still too, so the stretch of a heavy atom's bond to one of its light atoms can be several times too low. The layer's copies are spectators, and whatever the equation names is added to them. Every structure has that same count, which stay whole on the slab but are arranged anew, and its energy is taken against the layer alone, as its own search arranged it, which needn't be the lowest way. What is added can squeeze the spectators into the rest of a small cell, which can cost more than on a wide face at this coverage. Only a metal atom that is added, bare or in a complex, may bond to spectators, and not if one of its ligands is their like. Any other bond to one counts as another species, and so as another step. Whether such a layer would form, or last at a process's temperature, isn't tested here. Each reactant and product is at its lowest found, in a cell of its own with the whole layer. But Cu(iPr-amd)* was sought by landing the free molecule, so a lower form may lie behind a barrier. A path may pass through such a form, and the values still count from the given one.", "the_layer_alone_in_rev-vdW-DF2": {"copies_by_their_bonds": {"N to 1 Al (×2)": 2}}, "search": "The learned potential PET-MAD began 18 scans and 40 guesses with the bonds half made, tried tops in 112 further arrangements of the spectators, and refined the lowest. A further search put DFT's top on the clean face among the spectators. DFT tried only the lowest few paths, and a lower one may exist. Moves between sites, of the spectators too, are taken to be faster than the step.", "known_errors": ["Against 15 barriers of small molecules on Ru, Rh, Ir and NiAl, derived from measurements (three are those of functionals that match molecular beams, one of them RPBE), the mean absolute error was 0.41 eV (46% of the mean size) in rev-vdW-DF2, 0.50 (55%) in r²SCAN+rVV10, 0.35 (39%) in optB88-vdW and 0.16 (18%) in RPBE. On average rev-vdW-DF2 put the 7 from the gas 0.56 eV (77%) too low, the 5 splittings on the surface 0.29 eV (31%) too low and the 3 recombinations 0.28 eV (22%) too high. In rev-vdW-DF2, 29 differences between them of over 0.2 eV (0.87 on average) were 58% off, and 86% had the right sign. So rev-vdW-DF2 missed our pass mark (0.2 eV and 25%, with differences under 50% off and 85% right in sign). RPBE met it. Trends between faces are barely tested. No measured case had a halogen, a precursor or a large ligand, or was on Mo or a silicide.", "In all 26 whole reactions that were checked against tabulated enthalpies (of metal halides, carbonyls and RuO₄), all four methods put the way from the gaseous precursor to the film too far uphill, by a mean 1.6 to 1.9 eV a molecule (47% to 57% of the mean size). Their spread doesn't show this error, and how it's shared among the steps is unknown.", "That check is of clean faces. Among spectators only two values were checked, water's binding among O on Ru and CO's barrier to burning among O on Rh (with 0.44 of a layer, against the measured 0.5), and the mean absolute error was 0.18 eV (20% of the mean size) in rev-vdW-DF2, 0.33 (37%) in r²SCAN+rVV10, 0.18 (21%) in optB88-vdW and 0.27 (30%) in RPBE. These are too few for a pass.", "A lower arrangement may exist. A fragment that is no step's reactant has seldom had such a start.", "Of 161 random states and tops on covered faces, a search twice as long from another seed found one lower by over 0.1 eV for 29 (18%), by 1.12 eV at most, and only a higher one for 25. It found one for 1 of the 2 that had none.", "In 14 random cases with no spin in the narrower cells, VASP's r²SCAN+rVV10 gave the saddles' heights over their two ends within 0.008 eV of this program's on average (1.0% of their mean size), and 0.04 eV at worst."], "outcome": "The top is a saddle that was converged on DFT's forces, with a negative curvature along its mode. DFT relaxations from its two sides gave the structures before and after it. Those could stop at 0.05 eV/Å, so either may be a shelf and no true minimum.", "top_above_the_reactants_eV": {"covered": {"rev-vdW-DF2": 1.6, "r²SCAN+rVV10": 1.64, "optB88-vdW": 1.67, "RPBE": 1.65, "range": "0.07 eV, 4% of their mean size (0.07 eV without RPBE)"}, "clean": {"rev-vdW-DF2": 1.45, "r²SCAN+rVV10": 1.47, "optB88-vdW": 1.51, "RPBE": 1.59}}, "top_above_the_free_molecule_eV": {"covered": {"rev-vdW-DF2": -2.82, "r²SCAN+rVV10": -3.14, "optB88-vdW": -3.01, "RPBE": -0.53, "range": "2.61 eV, 110% of their mean size (0.32 eV without RPBE)", "signs": "agree"}, "clean": {"rev-vdW-DF2": -2.87, "r²SCAN+rVV10": -3.21, "optB88-vdW": -2.92, "RPBE": -1.28}}, "rise_of_the_top_from_the_clean_face_eV": {"rev-vdW-DF2": 0.04, "r²SCAN+rVV10": 0.07, "optB88-vdW": -0.08, "RPBE": 0.75, "range": "0.83 eV, 353% of their mean size (0.15 eV without RPBE)", "signs": "differ"}, "entrance": "PET-MAD pressed the molecule through the layer onto the slab and lifted it off in several ways, and DFT relaxed only the highest point of the lowest one or two, with the height of its centre held and springs that keep its bonds from stretching far, which can raise it. A point whose layer then moved by over 0.8 Å is passed over, so the easiest way in may be lower. It lay 6.6 Å from the slab, and at -0.23 eV against the free molecule in rev-vdW-DF2. So no clear barrier over the gas was seen, but the potential may hide one further in. The layer moved by up to 0.3 Å in that relaxation, so a point further in may lie higher.", "rates": {"about": "By transition-state theory, at kT/h over the highest in free energy of the top and the two sides, with no tunnelling, diffusion or count of equivalent paths. Where two fragments meet, a constant is per site, and is to be multiplied by both coverages. The adsorbate's atoms vibrate harmonically on a rigid slab, with imaginary modes and those under 50 cm⁻¹ raised to that, which understates the entropy of what is loosely bound. They leave out the layer's own vibrations and the entropy of its arrangements. The products apart have no energy here, so no rise to them is counted.", "°C": [200, 300, 400], "forward": {"rev-vdW-DF2_zero_point_change_to_the_top_eV": -0.19, "rev-vdW-DF2_prefactor_over_the_top_at_300_°C_per_s": "1.0e+12", "log10_rate_constant_per_s": {"rev-vdW-DF2": [-3.0, -0.3, 1.5], "r²SCAN+rVV10": [-3.5, -0.8, 1.2], "optB88-vdW": [-3.7, -1.0, 1.0], "RPBE": [-3.6, -0.8, 1.1], "range": [0.7, 0.7, 0.5], "range_without_RPBE": [0.7, 0.7, 0.5]}}, "from_the_gas": {"about": "Of an ideal gas that is trapped at every collision, and then either leaves or takes this step, on 15 sites a nm². It assumes a free way to where the path begins, which may be a ready hole in the layer, so the real chance may be orders of magnitude lower.", "collisions_per_site_and_s_at_10_Pa": [5600.0, 5100.0, 4700.0], "log10_chance_per_collision_if_the_way_in_is_free": {"rev-vdW-DF2": [0.0, 0.0, 0.0], "r²SCAN+rVV10": [0.0, 0.0, 0.0], "optB88-vdW": [0.0, 0.0, 0.0], "RPBE": [-1.7, -2.7, -3.4], "range": [1.7, 2.7, 3.4], "range_without_RPBE": [0.0, 0.0, 0.0]}}}, "in_rev-vdW-DF2": {"apart": {"Cu(iPr-amd)*": "Cu to 4 Al and 1 Cu; N to 1 Al", "H*": "H to 1 Al"}, "along_the_path": {"before": {"eV_against_the_top_on_the_structures_mesh": -1.6, "parting_C25–H27_Å": 1.1, "bonded": "Cu to 4 Al and 1 Cu; N to 1 Al"}, "top": {"eV_against_the_top_on_the_structures_mesh": 0.0, "parting_C25–H27_Å": 1.56, "bonded": "Cu to 4 Al and 1 Cu; N to 1 Al; C to 1 Al; H to 2 Al"}, "after": {"eV_against_the_top_on_the_structures_mesh": -1.2, "parting_C25–H27_Å": 2.85, "bonded": "Cu to 4 Al and 1 Cu; N to 1 Al; C to 1 Al; H to 2 Al"}}, "at_the_top": {"bonds_to_the_slab_Å": {"Cu1–Cu(s)": [2.33], "Cu1–Al(s)": [2.5, 2.55, 2.6, 2.62], "N18–Al(s)": [1.98], "C25–Al(s)": [2.27], "H27–Al(s)": [1.94, 1.97]}, "own_bonds_Å": {"C2–C6": 1.52, "Cu1–N7": 1.92, "C6–N7": 1.33, "N7–C8": 1.48, "C8–C10": 1.53, "C8–C14": 1.53, "C6–N18": 1.35, "N18–C19": 1.49, "C19–C21": 1.54, "C19–C25": 1.53}, "bader_charge_e": -2.08, "bader_charges_e": {"Cu1": -0.48, "C2": 0.02, "C6": 1.01, "N7": -1.11, "C8": 0.36, "C10": 0.01, "C14": 0.02, "N18": -1.34, "C19": 0.33, "C21": 0.02, "C25": -0.42}, "work_function_eV": {"the_layer_alone": 2.96, "with_it": 2.72}, "wavenumbers_cm-1": "1266i 66 80 81 92 104 110 141 152 158 179 199 209 216 230 249 267 273 305 338 379 406 412 444 461 489 522 566 641 679 722 786 829 868 901 907 924 941 985 1004 1007 1030 1076 1101 1113 1114 1157 1157 1182 1295 1305 1320 1333 1341 1349 1352 1360 1387 1408 1418 1421 1425 1437 1437 1448 1449 1470 1489 2818 2875 2920 2923 2928 2940 2945 2963 2985 2993 3006 3018 3021 3029 3038 3065", "to_the_nearest_spectators_Å": ["H15–H(l) 2.13", "H24–H(l) 2.18"], "structure_Å": "Cu1 0.00 0.00 0.90; C2 2.26 0.53 4.43; H3 1.56 1.26 4.84; H4 3.24 1.01 4.38; H5 2.33 -0.31 5.14; C6 1.82 0.08 3.05; N7 0.52 0.09 2.75; C8 -0.50 0.33 3.78; H9 -0.08 0.09 4.77; C10 -0.97 1.79 3.77; H11 -1.37 2.04 2.77; H12 -1.77 1.95 4.52; H13 -0.15 2.49 3.98; C14 -1.70 -0.60 3.58; H15 -1.38 -1.65 3.54; H16 -2.21 -0.38 2.63; H17 -2.42 -0.48 4.40; N18 2.73 -0.27 2.12; C19 4.17 -0.48 2.40; H20 4.45 -1.26 1.67; C21 4.60 -1.09 3.75; H22 3.92 -1.91 4.05; H23 4.68 -0.37 4.57; H24 5.60 -1.52 3.60; C25 4.98 0.76 2.02; H26 4.69 1.66 2.58; H27 4.09 1.34 0.87; H28 6.06 0.60 2.21; Cu(s) 0.27 0.05 -1.41; Al(s) 2.43 -0.18 0.16; Al(s) 0.35 -2.24 -0.38; Al(s) 0.18 2.31 -0.32; Al(s) -2.15 -0.10 -0.37; Al(s) 5.61 0.62 -0.16; Al(s) 3.26 2.46 -0.49; H(l) -1.47 -3.78 3.60; H(l) 5.72 -3.69 3.82"}}, "run_times": ["a search for a fragment's layers with the learned potential PET-MAD (245 atoms): 4,345 s on 16 vCPUs (AMD EPYC).", "anneals by molecular dynamics, and relaxations with a learned potential, and not DFT (164 atoms): 120 s on one shared H100.", "relaxations with a learned potential, and not DFT (164 atoms): 2 s on one shared H100.", "rev-vdW-DF2 relaxation of a slab in our DFT code, 5 runs (164 atoms): 189 to 304 s each on 16 vCPUs (AMD EPYC).", "rev-vdW-DF2 single point on a slab in our DFT code, with a search for lower electronic states, 4 runs (164 to 192 atoms): 42 to 429 s each on 16 vCPUs (AMD EPYC, Intel Xeon).", "a search for a fragment's poses with the learned potential PET-MAD (138 atoms): 2,123 s on 16 vCPUs (Intel Xeon).", "a search for a step's saddles with the learned potential PET-MAD, 3 runs (138 to 192 atoms): 1,373 to 3,918 s each on 16 vCPUs (AMD EPYC, Intel Xeon).", "a search for a fragment's poses among spectators with the learned potential PET-MAD (192 atoms): 3,704 s on 16 vCPUs (AMD EPYC).", "rev-vdW-DF2 search for a saddle and its ends in our DFT code, with the learned potential PET-MAD choosing the steps, 3 runs (192 atoms): 1,101 to 2,941 s each on 16 vCPUs (AMD EPYC, Intel Xeon).", "r²SCAN+rVV10 single point on a slab in our DFT code, with a search for lower electronic states, 2 runs (164 to 192 atoms): 453 to 668 s each on 16 vCPUs (Intel Xeon).", "optB88-vdW single point on a slab in our DFT code, with a search for lower electronic states, 2 runs (164 to 192 atoms): 101 to 118 s each on 16 vCPUs (AMD EPYC, Intel Xeon).", "RPBE single point on a slab in our DFT code, with a search for lower electronic states, 2 runs (164 to 192 atoms): 65 to 199 s each on 16 vCPUs (AMD EPYC, Intel Xeon).", "rev-vdW-DF2 force constants of an adsorbate by finite differences in our DFT code, 5 runs (192 atoms): 839 to 1,991 s each on 16 vCPUs (AMD EPYC, Intel Xeon)."]}